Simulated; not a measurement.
{"formula": "Mn4AlGe", "space_group": "Pmc2_1", "property": "electric field gradients and quadrupole couplings", "method": {"name": "r²SCAN", "program": "dft", "known_error": "In our tests on 74 crystals, none a known magnet or with a U, 83 quadrupole couplings lay typically 10% from the measured ones, but small ones can be far off, and in four salts with nearly degenerate d orbitals Fe's Mössbauer splittings were mostly 1.6 to 3 times too large."}, "notes": ["The gradients are for atoms at rest. Vzz is the tensor's principal value of largest size. A coupling is the size of eQVzz/h, for the isotope's tabulated quadrupole moment Q (Stone, IAEA, INDC(NDS)-0833, 2021). A site's number counts its element's sites in the structure's order.", "The gradients are those of the magnetic state, whose order, uneven filling of the orbitals or slight distortion can give a site a gradient or an asymmetry that the structure's symmetry forbids. Where it makes a site's atoms differ, the largest is given. An NQR line leaves out the hyperfine field of that order, which would split it.", "The remaining notes are on the crystal's structure and ground state.", "r²SCAN can give a metal moments that are too large, or that the real one lacks, and can choose the wrong order.", "r²SCAN's large moments on Mn made several metals' volumes over 5% too large in our tests."], "caution": "Some of these results are doubtful; see the notes after them.", "values": {"sites": {"Mn1": {"Vzz_1e21_V_per_m2": -2.78, "asymmetry": 0.18, "isotope": "55Mn", "quadrupole_coupling_size_MHz": 22.2, "highest_NQR_line_MHz": 6.61}, "Mn2": {"Vzz_1e21_V_per_m2": -1.92, "asymmetry": 0.76, "isotope": "55Mn", "quadrupole_coupling_size_MHz": 15.3, "highest_NQR_line_MHz": 4.21}, "Mn3": {"Vzz_1e21_V_per_m2": 4.09, "asymmetry": 0.27, "isotope": "55Mn", "quadrupole_coupling_size_MHz": 32.7, "highest_NQR_line_MHz": 9.66}, "Mn4": {"Vzz_1e21_V_per_m2": -1.11, "asymmetry": 0.1, "isotope": "55Mn", "quadrupole_coupling_size_MHz": 8.86, "highest_NQR_line_MHz": 2.65}, "Al": {"Vzz_1e21_V_per_m2": 1.66, "asymmetry": 0.85, "Vzz_axis": "at 43° to its shortest bond (to Mn)", "isotope": "27Al", "quadrupole_coupling_size_MHz": 5.9, "highest_NQR_line_MHz": 1.6}, "Ge": {"Vzz_1e21_V_per_m2": -2.68, "asymmetry": 0.27, "isotope": "73Ge", "quadrupole_coupling_size_MHz": 12.7, "highest_NQR_line_MHz": 2.1}}}, "structure": {"cell": {"a": 3.874, "b": 8.13, "c": 5.394}, "sites": [["Mn", "2a", 0, -0.0006, 0], ["Mn", "2a", 0, 0.3325, 0.4631], ["Mn", "2b", 0.5, 0.1778, 0.7403], ["Mn", "2b", 0.5, 0.4849, 0.2096], ["Al", "2a", 0, 0.342, 0.9415], ["Ge", "2b", 0.5, 0.159, 0.2376]], "relaxed_in": "r²SCAN", "starting_structure": "a guess, made by putting other elements into another crystal's structure, and relaxing or resizing it with learned potentials"}, "ground_state": {"method": "r²SCAN", "program": "dft", "energy_above_hull_meV_per_atom": 39, "magnetic_order": "antiferromagnetic"}, "notes_on_the_results": {"notes": ["By Löwdin's projections, Al's p orbital along the axis of Vzz holds 0.83 electrons, and the two across it 0.98 each on average. These counts move charge from anions to cations, so they compare only between sites with like neighbours, and to about 0.03 electron. In our tests an imbalance of under 0.2 electron followed the gradient poorly.", "At Mn1, Mn2, Mn3, Mn4 and Ge, a coarser mesh of k-points may change the gradient by up to a quarter, or by 0.04 × 10²¹ V/m² where it is small.", "Where the asymmetry is near 1, Vzz's sign and axis say little."]}, "run_times": {"this_property": ["r²SCAN single point with electric field gradients, 2 runs (12 atoms, spin-polarised): 1.7 min (528 k-points) and 3.3 min (1,080 k-points) on 16 vCPUs (AMD EPYC).", "r²SCAN single point (12 atoms, 528 k-points, spin-polarised): 3.2 min on 16 vCPUs (AMD EPYC).", "Together these used 2.2 vCPU-hours."]}}